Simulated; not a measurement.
{"formula": "Ba2YTaO6", "space_group": "Fm-3m", "property": "doping limits", "method": {"name": "r²SCAN supercells of the charged native defects, at one k-point, corrected for their size, and set against HSE06's band edges", "program": "VASP 6.6.1, with our DFT code for the band edges and the permittivity, and pydefect 0.10.1 for the correction", "known_error": "Where two crystals' limits differed by 0.75 eV or more, the one with the lower value had reached the higher measured carrier density in 26 of 26 p-type pairs, mostly against three oxides, and 36 of 47 n-type ones, and in wide gaps the limits can be too hopeful by 0.7 eV or more."}, "notes": ["A limit is the Fermi level at which the first of these native defects costs nothing, and says nothing of whether a dopant dissolves or is shallow.", "The remaining notes are on the crystal's structure and ground state.", "In a wide-gap oxide of Ti, V, Nb, Ta, Mo or W, the gap in r²SCAN is typically 0 to 15% below the measured edge of absorption, by our tests."], "caution": "Some of these results are doubtful; see the notes after them.", "values": {"host_band_gap_eV": 4.96, "p_type_limit_above_valence_band_eV": 1.11, "n_type_limit_below_conduction_band_eV": 0.07, "growth_for_these_limits": "the best for each doping"}, "structure": {"cell": {"a": 8.458}, "sites": [["Ba", "8c", 0.25, 0.25, 0.25], ["Y", "4a", 0, 0, 0], ["Ta", "4b", 0.5, 0.5, 0.5], ["O", "24e", 0.2643, 0, 0]], "relaxed_in": "r²SCAN", "starting_structure": "a calculated one from the Materials Project"}, "ground_state": {"method": "r²SCAN", "program": "our DFT code", "energy_above_hull_meV_per_atom": 0, "magnetic_order": "none"}, "notes_on_the_results": {"notes": ["The perfect crystal gains by a distortion that a defect or a carrier set off in another calculation, so it is probably unstable at 0 K, and these numbers are for the undistorted form.", "The limits are from vacancies of Ba, Y, Ta and O; interstitial Ba, Y, Ta and O; the antisites O on Ba, O on Y, O on Ta, Ba on O, Y on O, Y on Ba, Ta on O, Ta on Ba, Ta on Y, Ba on Y and Y on Ta. Net charges are in brackets, with any spin. With its electrons paired, each is taken at its usual charges, or, if it has none, at growing charges of both signs, up to one that is too great for it, and beyond 4 only as far as its ions' full charges lead. Unpaired electrons are tried where one of those states has a level for them. A listed state needn't be the defect's stable one anywhere in the gap, and at a high charge may include carriers that the host traps beside it. The supercell has 60 atoms, and its images lie 10.4 Å apart. There, at one mean-value k-point, away from Γ, VASP relaxed 107 defect structures with PBEsol, and then, with r²SCAN, each defect's best at each charge that it held. A relaxation stops, often at its first step in the second functional, once it is predicted to gain under 4 meV more in the first or 8 meV in the second, and that gain is counted. One that runs out of steps may have up to 50 meV left. The size correction (after Kumagai and Oba) uses a static permittivity of 44.", "Aligned by the mean electrostatic potential, HSE06's valence-band top lies 0.72 eV below r²SCAN's, and its conduction-band bottom 0.28 eV above r²SCAN's, whose gap is 3.96 eV with the supercell's settings. These values leave out spin–orbit coupling, which narrows the ground state's gap by 0.07 eV. HSE06 can make a gap this wide too narrow, and both limits too hopeful. In our tests the limits were up to 0.7 eV too hopeful in main-group oxides and nitrides, and the gaps fell shortest in salts, while those of titanates and a tantalate were about right. The chemical potentials are bounded by the crystal's competing phases, calculated in our DFT code with r²SCAN at 0 K, and by O₂ at 1000 K and 1 bar, with free energies from CODATA and the NIST-JANAF tables. Any lower form of its own formula is ignored.", "p-type limit: 1.11 eV, counted from the valence-band top into the gap. With the Fermi level there, Ta on Y (2+) costs nothing. This is in the growth that favours p-type doping most, with chemical potentials, counted from the elements at 0 K, of −4.42 eV for Ba, −8.14 eV for Y, −11.18 eV for Ta and −1.10 eV for O, in equilibrium with O₂ gas at 1000 K and 1 bar, solid BaO from the Materials Project and solid BaY₂O₄ from the Materials Project.", "In that growth, with the Fermi level at the valence-band top, the formation energies, in the order in which the donors would pin it, are −2.22 eV for Ta on Y (2+), −1.72 eV for the O vacancy (2+), 0.33 eV for Ta on O (7+), 1.35 eV for Y on O (5+), 1.89 eV for interstitial Ta (5+), 1.64 eV for Ba on O (4+), 3.07 eV for Ta on O (6+, spin 1/2), 1.64 eV for interstitial Y (3+), 0.67 eV for Y on Ba (+), 2.22 eV for Ta on Ba (3+), 3.87 eV for Y on O (4+, spin 1/2), 4.32 eV for interstitial Ta (4+, spin 1/2), 5.99 eV for Ta on O (5+), 1.61 eV for the O vacancy (+, spin 1/2), 5.57 eV for Ba on O (3+, spin 1/2), 4.11 eV for interstitial Ba (2+), 9.00 eV for Ta on O (4+, spin 1/2), 7.16 eV for Y on O (3+), 2.60 eV for Ta on Y (+, spin 1/2), 5.44 eV for Ta on Ba (2+, spin 1/2), 5.83 eV for interstitial Y (2+, spin 1/2), 12.27 eV for Ta on O (3+, spin 1), 9.52 eV for Ba on O (2+, spin 1), 5.35 eV for O on Y (+), 11.23 eV for Y on O (2+, spin 1/2), 15.96 eV for Ta on O (2+, spin 1/2), 8.88 eV for interstitial Ba (+, spin 1/2), 13.85 eV for Ba on O (+, spin 1/2), 15.71 eV for Y on O (+) and 19.89 eV for Ta on O (+, spin 2). Ta on Y (2+) has 6 O at 2.03 Å, where Y had 6 O at 2.24 Å.", "n-type limit: 0.07 eV, counted from the conduction-band bottom into the gap. With the Fermi level there, the Ba vacancy (2−), the Y vacancy (3−) and Y on Ta (2−) cost nothing. By HSE06's edges that is too near the edge to tell whether n-type doping is hindered. This is in the growth that favours n-type doping most, with chemical potentials, counted from the elements at 0 K, of −0.80 eV for Ba, −2.01 eV for Y, 0.00 eV for Ta and −5.19 eV for O, in equilibrium with elemental Ta.", "In that growth, with the Fermi level at the conduction-band bottom, the formation energies, in the order in which the acceptors would pin it, are −0.13 eV for the Ba vacancy (2−), −0.20 eV for the Y vacancy (3−), −0.13 eV for Y on Ta (2−), 1.42 eV for O on Ba (4−), 2.72 eV for the Ta vacancy (5−), 1.27 eV for interstitial O (2−), 3.59 eV for O on Ba (3−, spin 1/2), 5.55 eV for the Ta vacancy (4−, spin 1/2), 8.39 eV for O on Ta (5−), 5.87 eV for O on Y (3−), 1.97 eV for Ba on Y (−), 8.24 eV for Ta on O (3−), 11.16 eV for Ba on O (4−), 11.34 eV for O on Ta (4−, spin 1/2), 5.80 eV for O on Ba (2−), 10.18 eV for Y on O (3−), 10.90 eV for Ba on O (3−, spin 1/2), 3.66 eV for Y on Ta (−, spin 1/2), 3.72 eV for interstitial O (−, spin 1/2), 8.01 eV for Ta on O (2−, spin 1/2), 13.69 eV for O on Ta (3−), 9.29 eV for O on Y (2−, spin 1/2), 9.68 eV for Y on O (2−, spin 1/2), 10.82 eV for Ba on O (2−), 16.32 eV for O on Ta (2−, spin 1/2), 8.16 eV for Ta on O (−, spin 1), 9.84 eV for Y on O (−), 10.58 eV for Ba on O (−, spin 1/2), 13.01 eV for O on Y (−) and 19.75 eV for O on Ta (−, spin 1). Where a defect costs more at a greater charge, by these energies it never takes that charge with the Fermi level in the gap. For O on Y (5−), a lower form of O on Ta (5−), O on Ta (7−) and O on Ta (6−) there is only a rough estimate from PBEsol, by which each would pin the Fermi level later. Around the Ba vacancy (2−), its 12 nearest O (at first 2.99 Å away) move about 0.15 Å outwards.", "O on Ba (2+), O on Ba (+), O on Y (3+), O on Y (2+) and O on Ta (+) are left out, since each doesn't hold that charge here, and takes electrons from the valence band or from distant atoms. Whether a defect holds a charge was tested only in PBEsol or r²SCAN, so a state that is left out might be held with the Fermi level between r²SCAN's band edge and HSE06's. A hole or an electron in a wide orbital that is made of a band's own states is taken to move with that band's edge from r²SCAN to HSE06. The formation energies above include that change, which is 0.28 eV for interstitial Ba (+, spin 1/2), 0.57 eV for Ba on O (2−), 0.57 eV for Ba on O (4−), 0.28 eV for Ba on O (−, spin 1/2), 0.28 eV for Ba on O (3−, spin 1/2) and 0.57 eV for Y on O (3−).", "Another form of this crystal is 1 meV per atom lower, so this one may be unstable to a distortion that this supercell can't hold."]}, "run_times": {"this_property": ["Our DFT code, HSE06 single point (10 atoms, 4×4×4 k-mesh): 15 s on 16 vCPUs (AMD EPYC).", "Our DFT code, r²SCAN single point with band energies (10 atoms, 5×5×5 k-mesh, bands at 4 k-points): 6 s on 4 vCPUs (AMD EPYC).", "Our DFT code, r²SCAN DFPT Γ-point phonons, permittivity and Born charges with their ground state (10 atoms, 4×4×4 k-mesh, further k-points of its own for the field's response): 40 s on 4 vCPUs (Intel Xeon).", "pydefect, finite-size charge corrections, 175 runs: 1 to 4 s each on 4 vCPUs, summing to 6.9 min.", "Its runs, timed or not, include those on the perfect crystal, and any on an element, but not those behind its hull of competing phases."]}}